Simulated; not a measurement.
{"formula": "PdIr2O6", "space_group": "P321", "property": "refractive index and optical absorption", "method": {"name": "r²SCAN by independent particles, moved to HSE06's gap, without excitons, local fields, phonons or spin–orbit coupling", "program": "dft", "known_error": "In our test on PbTe, whose gap spin–orbit coupling nearly closes, this method falsely made it a solar cell of 28% efficiency."}, "notes": ["Spin–orbit coupling, which is left out, may change the gap and this spectrum.", "The onsets share the error of HSE06's gap. In our one test on a magnet of a 4d or 5d metal HSE06's gap was about 2 eV wider than the measured one, and in 44 magnetic insulators of 3d metals it missed by 0.7 eV on average.", "Coordinates of k are in the reciprocal axes of the conventional cell.", "The remaining notes are on the crystal's structure and ground state.", "With spin–orbit coupling a gap in r²SCAN is usually too narrow, so it needn't be nearer the real one than the gap without.", "The magnetic orders were compared without spin–orbit coupling, which is strong on Ir, and can change which is lowest.", "r²SCAN can choose the wrong magnetic order, or give one to a crystal that really has none."], "caution": "Some of these results are doubtful; see the notes after them.", "values": {"refractive_index_at_long_wavelengths": 4.33, "electronic_permittivity": 18.8, "refractive_index_at_589_nm": 3.8, "refractive_index_at_589_nm_by_polarisation": {"across c": 3.9, "along c": 3.63}, "birefringence_at_long_wavelengths": 0.236, "birefringence_at_589_nm": 0.496, "abbe_number": null, "onset_of_direct_absorption_at_1_per_μm_eV": 1.13, "onset_above_band_gap_eV": 0.08, "onset_of_direct_absorption_at_10_per_μm_eV": 1.19, "direct_absorption_at_589_nm_per_μm": 50, "efficiency_of_an_ideal_solar_cell_0.5_μm_thick_by_direct_absorption_percent": 30.2}, "structure": {"cell": {"a": 8.733, "c": 4.283}, "sites": [["Pd", "1a", 0, 0, 0], ["Pd", "2d", "1/3", "2/3", 0.4941], ["Ir", "3e", 0.3505, 0, 0], ["Ir", "3f", 0.6845, 0, 0.5], ["O", "6g", 0.1027, 0.2242, 0.2403], ["O", "6g", 0.1099, 0.5761, 0.2458], ["O", "6g", 0.2121, 0.4415, 0.7381]], "relaxed_in": "r²SCAN", "starting_structure": "a calculated one from the Alexandria database"}, "ground_state": {"method": "r²SCAN", "program": "dft", "energy_above_hull_meV_per_atom": 65, "magnetic_order": "ferrimagnetic"}, "notes_on_the_results": {"notes": ["Spin–orbit coupling takes much of r²SCAN's gap, so this spectrum, which lacks it, may be far from the real one.", "Every transition is moved up by 0.96 eV, which makes the least direct gap 1.12 eV, as in HSE06. The band gap in HSE06 is 1.05 eV, and without phonons nothing is absorbed between the two.", "The transition across r²SCAN's least direct gap, at a point near k = (0.1, 0, 0.3), is weak: its Kane energy 2|p|²/m is 0.04 eV, as a mean over polarisations (0.04 across c and 0.05 along c). No transition at that point up to 3.0 eV higher has a mean Kane energy of 1 eV. But absorption is strong just above that gap, so the transition across the least direct gap doesn't describe the edge.", "The polarisations' onsets lie close together: their spread, from where one reaches 1 per μm to where all do, is 0.03 eV.", "Up to 8 eV, the mean ε₂, smoothed by 0.1 eV, has peaks of 22 at 1.6 eV and 7.6 at 6.3 eV.", "Light of 589 nm lies above the direct gap, so the index there is the real part of a complex one, which we haven't tested and which can change fast with the wavelength. The mean index doesn't rise from 656 nm to 486, where it is 4.23 and 3.18, so it has no Abbe number.", "Sunlight (AM1.5G) offers 45.7 mA/cm² above the band gap of 1.05 eV, of which a film 500 nm thick on a mirror, with no reflection at its front, absorbs 43.4 by direct transitions. With only the radiative loss of a perfect absorber with that gap, a film's efficiency would be 30.2%. That is as uncertain as the absorption near the edge.", "The shift exceeds the gap that it corrects, so the strength of the absorption near the edge is uncertain. Where that absorption is strong, the index is uncertain too, even at long wavelengths. In a magnet one shift for all transitions is crude, and those within an ion's own shell, which colour many such crystals, are missing. Its magnetic order, with its orbitals, has less symmetry than the given structure, and so adds to any difference between polarisations. Domains, or warmth, would average that part out. If p, d or f levels of Ir form a band edge, spin–orbit coupling mixes them, which can brighten a weak or forbidden transition, though not one that parity forbids.", "The order of its spins splits polarisations that the given structure makes alike, so the spread of the onsets is unsure, and the birefringence may owe something to that order.", "HSE06 can hold up moments and open a false gap in a compound of a 4d or 5d metal that is really a metal, as many ruthenates and molybdates are.", "The remaining notes are on the crystal's structure and ground state.", "Without a U, the gap in r²SCAN of a compound with moments on an open d shell can be several times too narrow."]}, "run_times": {"this_property": ["HSE06 single point with band energies (27 atoms, 32 k-points, bands at 9 k-points, spin-polarised): 5.6 min on 16 vCPUs (Intel Xeon).", "r²SCAN single point with independent-particle optics (27 atoms, 360 k-points, 245 bands, k·p interpolation between the k-points, spin-polarised): 9.6 min on 16 vCPUs (Intel Xeon).", "r²SCAN single point with independent-particle optics (27 atoms, 360 k-points, 1 k-point for the optics, 76 empty bands, spin-polarised): 8.3 min on 16 vCPUs (Intel Xeon).", "Together these used 6.3 vCPU-hours."]}}